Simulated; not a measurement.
{"series": "Ag in place of Ir at the grain boundaries of IrAl (CsCl type)", "what_changes": "the boundary", "about": "These values are gathered from the members' own records, and the series may have further members that aren't given here. A pair of members is compared in the methods that have both. The methods disagree on it if two put it in opposite orders, each by more than any stated margin, and it's otherwise too close to tell if one is within that margin. Signs are counted likewise. A percentage is null where the mean size is within the margin. Agreement between methods doesn't show that they're right.", "quantities": [{"quantity": "segregation energy, in eV: the guest's lowest form at the boundary less its lowest in the bulk, so negative where it's bound", "methods_and_checks": ["r²SCAN relaxations, from a learned potential's search, with the other methods as single points on those structures, scaled to their own lattices. They're at 0 K, with one guest in a small periodic cell. A guest is kept to its named sort of site, in the bulk too, though it may prefer another. In our tests on 6 cases in conducting compounds, twice the area moved the lowest segregation energy by 0.03 eV on average (3% of the mean size, and at most 0.05 eV), and the change in the work of separation by 0.02 eV on average (2% of the mean size, and at most 0.03 eV). Harder searches on other potentials found a form over 0.05 eV lower, in the bulk or at the boundary, in 1 of 20 random cases, and on the faces in 1 of 20. The wider cells were of NiAl, RuAl and TiN, the searches were in those, ZrN and TaN, and neither had a silicide or an antisite. The perfect crystal's energy, from which a segregation energy counts, is corrected to a cell of 432 sites, by r²SCAN's change there, in every method. Too few measurements could be compared to pass or fail our segregation energies in conducting compounds. Against the only one, a loosely measured free energy in NiAl, r²SCAN bound the guest too strongly, by 438% of the measured size."], "members": [{"member": "Σ3 (112)[1-10] symmetric tilt boundary", "r²SCAN": -0.76, "PBEsol": -0.67, "RPBE": -0.64}, {"member": "Σ5 (310)[001] symmetric tilt boundary", "r²SCAN": -0.88, "PBEsol": -0.83, "RPBE": -0.81}, {"member": "Σ3 (111)[1-10] symmetric tilt boundary", "r²SCAN": -0.94, "PBEsol": -0.87, "RPBE": -0.82}], "agreement": {"margin": 0.05, "all methods": {"on_each_member's_sign": {"agree": 3, "disagree": 0}, "on_each_pair's_order": {"agree": 2, "disagree": 0, "too_close_to_tell": 1}}, "PBEsol against r²SCAN": {"on_each_member's_sign": {"agree": 3, "disagree": 0}, "on_each_pair's_order": {"agree": 2, "disagree": 0, "too_close_to_tell": 1}, "mean_difference": 0.07, "mean_absolute_difference_as_percent_of_the_mean_size": 8.1, "mean_absolute_difference_in_changes_between_members_as_percent_of_their_mean_size": 22.2}, "RPBE against r²SCAN": {"on_each_member's_sign": {"agree": 3, "disagree": 0}, "on_each_pair's_order": {"agree": 2, "disagree": 0, "too_close_to_tell": 1}, "mean_difference": 0.103, "mean_absolute_difference_as_percent_of_the_mean_size": 12.0, "mean_absolute_difference_in_changes_between_members_as_percent_of_their_mean_size": 27.8}}}, {"quantity": "change in the ideal work of separation, in eV for each guest, when the boundary is parted into two free faces, with the guest in its lowest form on or just under either face", "methods_and_checks": ["r²SCAN relaxations, from a learned potential's search, with the other methods as single points on those structures, scaled to their own lattices. They're at 0 K, with one guest in a small periodic cell. A guest is kept to its named sort of site, in the bulk too, though it may prefer another. In our tests on 6 cases in conducting compounds, twice the area moved the lowest segregation energy by 0.03 eV on average (3% of the mean size, and at most 0.05 eV), and the change in the work of separation by 0.02 eV on average (2% of the mean size, and at most 0.03 eV). Harder searches on other potentials found a form over 0.05 eV lower, in the bulk or at the boundary, in 1 of 20 random cases, and on the faces in 1 of 20. The wider cells were of NiAl, RuAl and TiN, the searches were in those, ZrN and TaN, and neither had a silicide or an antisite. Too few measurements could be compared to pass or fail our changes to cohesion in conducting compounds. r²SCAN had the right sign for 0 of 2 guests that mechanical tests find to strengthen NiAl's boundaries, or for 2 of 2 with the guest left where the cut finds it. No other compound was checked."], "members": [{"member": "Σ3 (112)[1-10] symmetric tilt boundary", "r²SCAN": -1.26, "PBEsol": -1.16, "RPBE": -1.28}, {"member": "Σ5 (310)[001] symmetric tilt boundary", "r²SCAN": -0.96, "PBEsol": -0.89, "RPBE": -0.96}, {"member": "Σ3 (111)[1-10] symmetric tilt boundary", "note": "Relaxed again without the guest, the host of the lowest form on the faces ends in another form, 0.33 eV below the clean parted cell in r²SCAN. The guest's energies there count from that host. If it takes that form only once the guest has gone, they're too high by as much. In r²SCAN, on the faces, the cell without the guest is magnetic, which may be an artefact. So its faces are metastable, and the value of a guest that disturbs them is unsure by up to about 0.3 eV.", "r²SCAN": -2.12, "PBEsol": -2.04, "RPBE": -1.97}], "agreement": {"margin": 0.05, "all methods": {"on_each_member's_sign": {"agree": 3, "disagree": 0}, "on_each_pair's_order": {"agree": 3, "disagree": 0}}, "PBEsol against r²SCAN": {"on_each_member's_sign": {"agree": 3, "disagree": 0}, "on_each_pair's_order": {"agree": 3, "disagree": 0}, "mean_difference": 0.0833, "mean_absolute_difference_as_percent_of_the_mean_size": 5.8, "mean_absolute_difference_in_changes_between_members_as_percent_of_their_mean_size": 2.6}, "RPBE against r²SCAN": {"on_each_member's_sign": {"agree": 3, "disagree": 0}, "on_each_pair's_order": {"agree": 3, "disagree": 0}, "mean_difference": 0.0433, "mean_absolute_difference_as_percent_of_the_mean_size": 3.9, "mean_absolute_difference_in_changes_between_members_as_percent_of_their_mean_size": 14.7}}}]}